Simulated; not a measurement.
{"stack_from_the_bottom_up": "Cu(111) | TiSi(010)", "subject": "The electrical resistance and the adhesion of a clean, sharp join of two conductors, as at the floor of a via in a chip's wiring.", "series": ["Sharp joins with Cu(111) (what changes is the other conductor, and with it the match of the lattices)", "Sharp joins with TiSi(010) (what changes is the other conductor, and with it the match of the lattices)"], "method": {"structure": "Plane-wave PAW r²SCAN in our DFT code, at 0 K, with a smooth cutoff centred on 450 eV and no spin–orbit coupling. The slab has 116 atoms and 66 Å², with vacuum beyond it and a dipole correction. Its crystals share one plane lattice, at which each bulk was relaxed along the normal. Each lead's outer planes keep that bulk's spacing, and the upper ones move as one block. The rest was relaxed with 12 k-points in the plane and 0.2 eV of Gaussian smearing, without spin.", "search": "The learned potentials PET-MAD-XS and PET-MAD proposed forms, in 360 relaxations and short anneals. Those varied each crystal's translation and twin, and the number of each lead's atoms at its face (by whole formula units), which come from or go to its bulk. 2 of 2 independent searches ended within 0.01 J/m² of PET-MAD's lowest. r²SCAN relaxed 6 forms, and the lowest that kept both leads' crystals whole is given. The faces, their terminations and orientation, and the repeat were chosen, and not searched. The interfaces were kept sharp, so mixing and reaction weren't tried.", "resistance": "Landauer transmission at zero bias between two semi-infinite perfect crystals, from plane-wave PAW DFT in our DFT code, in r²SCAN, PBEsol and LAK (the meta-GGA of Lebeda, Aschebrock and Kümmel), all on one structure. The junction's potential comes from a slab of 216 atoms, with about 15 Å or more of each crystal, k-points that span 38 Å or more, a Gaussian smearing of 0.1 eV and no search for lower electronic states. Each crystal's potential comes from a bulk run of its own. The plane waves fade out smoothly around 450 eV in r²SCAN, 360 eV in PBEsol and 570 eV in LAK. The conductance per area, G, is averaged over the electrons' energies at 300 K, with the atoms at rest, and is summed over 1,334 inequivalent k-points in r²SCAN, which the program refined. With G₁ and G₂ the perfect crystals' ballistic conductances, the specific resistance is 1/G − (1/G₁ + 1/G₂)/2, a formula that takes the arriving electrons' directions to be randomised. 1 fΩ m² is 10⁻¹⁵ Ω m².", "adhesion": "The work of adhesion parts two materials. A bare lead is left with a perfect, pure face, for which any atoms come from or go to its bulk. Each half keeps the stack's plane lattice, and was shaken and relaxed by r²SCAN, with no search for reconstructions. The energies are single points with 28 k-points and 0.15 eV of smearing, extrapolated to none, each with a search for lower electronic states, which tries other magnetic orders in r²SCAN only. PBEsol and RPBE use r²SCAN's structures, scaled evenly to their own mean volume of the two leads."}, "checks_and_errors": {"resistance": "This method missed its lab check. On sharp joins of 27 pairs of elemental metals, the main method differed from the resistances measured in cold, mostly sputtered multilayers by a factor of 1.8 on average, with 16 too high, and several off by over threefold. A magnet counted by a quarter of the sum of its two spins' resistances. Without the 4 pairs that mix most in those samples the mean factor was 1.6. Where two pairs' measurements differ by over 75%, it ordered them rightly 83% of the time. Through a layer of h-BN it was many orders of magnitude under the one measurement, whose transferred sheet may not have been in clean contact. We found no usable measurement for a conducting liner, a residue or a compound's join. As a second code, SIESTA with TBtrans repeated 88 of our smaller junctions in PBEsol, on the same structures and by the same formula. Of those, 53 had a liner or residue, and 81 were drawn at random. It gave no result on 2 more. It hadn't finished 2 more. Our DFT code's whole resistance differed from SIESTA's by a median 1.9%, and by at most 17%.", "adhesion": "Works of adhesion missed our lab check, on 12 similar pairs, nearly all with Cu. Clean cells at 0 K differed from the measurements, most of which were made hot, by 99% of their size on average (10 too high).", "our_tests_of_these_stacks": "In 12 stacks, longer leads with refined k-points moved the resistance by under 4%, but by 9% through graphene. In eight, denser k-points moved the work by under 1%. Relaxing 4 Å more of each lead moved the work by up to 3%, and the resistance by up to 4% in six joins and by 5, 9 and 21% through three crystalline films. In 12 joins drawn at random, a search of twice the effort from another seed found a form over 0.01 J/m² lower once, by 0.02 J/m². Another orientation can change both values far more. ", "limits": "A real join is often rough, mixed or contaminated. A small repeat has no widely spaced misfit dislocations, and fixes the crystals' orientation and strain."}, "layers_in_r²SCAN": {"lower Cu": {"crystal": "fcc", "surface_cells": 12, "principal_strains_in_the_plane_percent": [-0.5, -0.7], "strain_along_the_normal_percent": 0.4}, "upper TiSi": {"crystal": "FeB type", "axes_of_its_indices_A": [6.5, 3.6, 5.0], "surface_cells": 2, "principal_strains_in_the_plane_percent": [0.7, 0.5], "strain_along_the_normal_percent": -0.4, "least_angle_between_its_closest_rows_and_those_of_the_crystal_below_deg": 0}, "atoms_added_to_the_lower_and_the_upper_lead's_perfect_face": [0, 0]}, "resistance": {"by_method": {"r²SCAN": {"specific_resistance_fOhm_m2": 6.02, "conductance_per_fOhm_m2": 0.1176, "perfect_crystal's_ballistic_conductance_per_fOhm_m2": {"lower Cu": 1.12, "upper TiSi": 0.245}, "percent_of_channels_reflected": {"lower Cu": 89.5, "upper TiSi": 52.0}, "percent_that_must_reflect_for_want_of_a_channel_at_the_same_wavevector_of_this_cell": {"lower Cu": 78.0, "upper TiSi": 0.0}, "program's_estimate_of_the_k_sum's_error_in_the_conductance_percent": 0.9}, "PBEsol": {"specific_resistance_fOhm_m2": 5.89, "conductance_per_fOhm_m2": 0.1206, "perfect_crystal's_ballistic_conductance_per_fOhm_m2": {"lower Cu": 1.12, "upper TiSi": 0.255}, "percent_of_channels_reflected": {"lower Cu": 89.2, "upper TiSi": 52.8}, "percent_that_must_reflect_for_want_of_a_channel_at_the_same_wavevector_of_this_cell": {"lower Cu": 77.0, "upper TiSi": 0.0}, "program's_estimate_of_the_k_sum's_error_in_the_conductance_percent": 0.9}, "LAK": {"specific_resistance_fOhm_m2": 6.13, "conductance_per_fOhm_m2": 0.1155, "perfect_crystal's_ballistic_conductance_per_fOhm_m2": {"lower Cu": 1.12, "upper TiSi": 0.24}, "percent_of_channels_reflected": {"lower Cu": 89.7, "upper TiSi": 52.0}, "percent_that_must_reflect_for_want_of_a_channel_at_the_same_wavevector_of_this_cell": {"lower Cu": 79.0, "upper TiSi": 0.0}, "program's_estimate_of_the_k_sum's_error_in_the_conductance_percent": 0.9}}, "range_across_methods_as_percent_of_their_mean": 4.0, "what_it_adds_to_a_via_of_10_by_10_nm_in_r²SCAN_ohm": 60.2, "specific_resistance_if_the_join_scattered_every_electron_at_random_from_r²SCAN's_leads_fOhm_m2": 2.49}, "adhesion": {"lower Cu | upper TiSi": {"work_of_adhesion_J_m2": {"r²SCAN": 2.62, "PBEsol": 2.87, "RPBE": 2.01}, "work_functions_of_the_parted_faces_in_r²SCAN_eV": {"lower half": 4.88, "upper half": 3.95}}}, "other_low_forms": [{"r²SCAN_energy_over_the_given_form_J_m2": 0.023, "r²SCAN_specific_resistance_fOhm_m2": 6.29}], "bonds_and_charges_in_r²SCAN": {"lower Cu | upper TiSi": {"spacing_of_the_two_first_layers_A": 2.03, "their_ranges_of_heights_A": [0.9, 0.31], "pairs_of_the_two_materials": {"Cu-Si": {"shortest_A": 2.26, "within_2.92_A": {"per_nm2": 21.3, "mean_A": 2.49}}, "Cu-Ti": {"shortest_A": 2.52, "within_3.32_A": {"per_nm2": 30.5, "mean_A": 2.88}}}, "atoms_at_the_interface": {"lower Cu": {"Cu": {"atoms": 12, "mean_bader_charge_e": -0.14, "mean_hirshfeld_moment_muB": 0.0}}, "upper TiSi": {"Ti": {"atoms": 4, "mean_bader_charge_e": 1.3, "mean_hirshfeld_moment_muB": 0.0}, "Si": {"atoms": 4, "mean_bader_charge_e": -0.78, "mean_hirshfeld_moment_muB": 0.0}}}}, "the leads' deeper relaxed planes": {"lower Cu": {"Cu": {"atoms": 24, "mean_bader_charge_e": 0.0, "mean_hirshfeld_moment_muB": 0.0}}, "upper TiSi": {"Ti": {"atoms": 12, "mean_bader_charge_e": 1.26, "mean_hirshfeld_moment_muB": 0.0}, "Si": {"atoms": 12, "mean_bader_charge_e": -1.29, "mean_hirshfeld_moment_muB": 0.0}}}, "net_bader_charge_e_per_nm2": {"lower Cu": -2.7, "upper TiSi": 2.7}}, "notes": ["r²SCAN found moments of up to 0.4 μB in the stack and 0.5 μB in the upper half, counting the slab's far faces. The other methods' single points lost them, so those moments may be an artefact of r²SCAN."], "structure": {"about": "The relaxed slab. Its first 24 atoms and its next 24 are perfect crystal, which the lower and the upper lead continue.", "cell_A": [[5.0231, 0.0, 0.0], [0.0, 13.0752, 0.0], [0.0, 0.0, 35.0]], "atoms_A": [["Cu", 0.0, 2.914, 8.573], ["Cu", 3.767, 5.093, 8.573], ["Cu", 2.512, 7.272, 8.573], ["Cu", 1.256, 9.452, 8.573], ["Cu", 0.0, 11.631, 8.573], ["Cu", 3.767, 0.735, 8.573], ["Cu", 2.512, 2.914, 8.573], ["Cu", 1.256, 5.093, 8.573], ["Cu", 0.0, 7.272, 8.573], ["Cu", 3.767, 9.452, 8.573], ["Cu", 2.512, 11.631, 8.573], ["Cu", 1.256, 0.735, 8.573], ["Cu", 3.767, 3.643, 6.5], ["Cu", 2.512, 5.822, 6.5], ["Cu", 1.256, 8.001, 6.5], ["Cu", 0.0, 10.18, 6.5], ["Cu", 3.767, 12.359, 6.5], ["Cu", 2.512, 1.463, 6.5], ["Cu", 1.256, 3.643, 6.5], ["Cu", 0.0, 5.822, 6.5], ["Cu", 3.767, 8.001, 6.5], ["Cu", 2.512, 10.18, 6.5], ["Cu", 1.256, 12.359, 6.5], ["Cu", 0.0, 1.463, 6.5], ["Ti", 0.634, 11.686, 24.15], ["Ti", 0.634, 5.148, 24.15], ["Ti", 1.864, 1.879, 24.15], ["Ti", 1.864, 8.417, 24.15], ["Si", 3.231, 12.543, 24.15], ["Si", 3.231, 6.005, 24.15], ["Si", 4.29, 2.736, 24.15], ["Si", 4.29, 9.274, 24.15], ["Ti", 4.376, 0.904, 25.959], ["Ti", 4.376, 7.442, 25.959], ["Ti", 3.145, 10.71, 25.959], ["Ti", 3.145, 4.173, 25.959], ["Si", 1.778, 0.047, 25.959], ["Si", 1.778, 6.585, 25.959], ["Si", 0.719, 9.854, 25.959], ["Si", 0.719, 3.316, 25.959], ["Ti", 0.634, 11.686, 27.768], ["Ti", 0.634, 5.148, 27.768], ["Ti", 1.864, 1.879, 27.768], ["Ti", 1.864, 8.417, 27.768], ["Si", 3.231, 12.543, 27.768], ["Si", 3.231, 6.005, 27.768], ["Si", 4.29, 2.736, 27.768], ["Si", 4.29, 9.274, 27.768], ["Cu", 4.192, 0.869, 15.512], ["Cu", 2.802, 2.844, 14.737], ["Cu", 1.497, 5.05, 14.715], ["Cu", 4.817, 7.292, 15.525], ["Cu", 3.474, 9.394, 14.73], ["Cu", 2.32, 11.511, 14.783], ["Cu", 1.517, 0.636, 14.779], ["Cu", 0.342, 2.944, 14.836], ["Cu", 3.989, 5.08, 14.74], ["Cu", 2.316, 7.235, 14.777], ["Cu", 0.939, 9.459, 14.828], ["Cu", 4.81, 11.697, 14.626], ["Cu", 2.505, 1.468, 12.694], ["Cu", 1.339, 3.64, 12.689], ["Cu", 0.1, 5.846, 12.731], ["Cu", 3.773, 7.966, 12.765], ["Cu", 2.406, 10.184, 12.688], ["Cu", 1.161, 12.351, 12.662], ["Cu", 4.993, 1.435, 12.865], ["Cu", 3.864, 3.656, 12.676], ["Cu", 2.605, 5.819, 12.654], ["Cu", 1.231, 8.02, 12.741], ["Cu", 4.905, 10.181, 12.665], ["Cu", 3.629, 12.38, 12.671], ["Cu", 1.231, 2.187, 10.657], ["Cu", 0.029, 4.382, 10.628], ["Cu", 3.808, 6.552, 10.637], ["Cu", 2.518, 8.722, 10.651], ["Cu", 1.221, 10.902, 10.613], ["Cu", 4.977, 0.022, 10.654], ["Cu", 3.762, 2.185, 10.653], ["Cu", 2.536, 4.359, 10.613], ["Cu", 1.284, 6.554, 10.642], ["Cu", 0.0, 8.719, 10.648], ["Cu", 3.729, 10.912, 10.615], ["Cu", 2.463, 0.02, 10.616], ["Ti", 0.591, 11.718, 17.014], ["Ti", 0.564, 5.137, 17.072], ["Ti", 1.772, 1.886, 17.001], ["Ti", 1.992, 8.473, 17.038], ["Si", 3.072, 12.463, 16.803], ["Si", 3.111, 6.002, 16.76], ["Si", 4.202, 2.858, 16.83], ["Si", 4.477, 9.325, 16.819], ["Ti", 4.347, 0.911, 18.672], ["Ti", 4.415, 7.445, 18.676], ["Ti", 3.181, 10.722, 18.722], ["Ti", 3.091, 4.189, 18.727], ["Si", 1.781, 0.047, 18.734], ["Si", 1.817, 6.59, 18.722], ["Si", 0.753, 9.86, 18.744], ["Si", 0.656, 3.289, 18.741], ["Ti", 0.639, 11.685, 20.542], ["Ti", 0.641, 5.144, 20.531], ["Ti", 1.828, 1.872, 20.547], ["Ti", 1.875, 8.415, 20.553], ["Si", 3.235, 12.557, 20.527], ["Si", 3.244, 6.021, 20.527], ["Si", 4.255, 2.727, 20.533], ["Si", 4.307, 9.263, 20.523], ["Ti", 4.383, 0.903, 22.336], ["Ti", 4.39, 7.443, 22.335], ["Ti", 3.145, 10.71, 22.327], ["Ti", 3.13, 4.175, 22.333], ["Si", 1.786, 0.043, 22.344], ["Si", 1.789, 6.58, 22.341], ["Si", 0.716, 9.851, 22.343], ["Si", 0.701, 3.315, 22.34]]}, "run_times": ["r²SCAN relaxation of a bulk crystal, in our DFT code (1 atoms): 5 s on 8 vCPUs (AMD EPYC).", "r²SCAN relaxation of a bulk crystal, in our DFT code (8 atoms): 16 s on 16 vCPUs (AMD EPYC).", "r²SCAN relaxation of the bulk crystals on their common plane lattice, in our DFT code (8 atoms): 41 s on 16 vCPUs (AMD EPYC).", "search for the stack's forms with the learned potentials PET-MAD-XS and PET-MAD, 2 runs (116 atoms): 432 to 484 s each on 16 vCPUs (AMD EPYC).", "r²SCAN relaxation of the stack, in our DFT code, 6 runs (114 to 118 atoms): 323 to 1,211 s each on 16 vCPUs (AMD EPYC, Intel Xeon).", "r²SCAN single point of a strained bulk crystal, in our DFT code, 2 runs (1 to 8 atoms): 31 to 44 s each on 16 vCPUs (AMD EPYC).", "r²SCAN single point, in our DFT code, 2 runs (116 atoms): 83 to 101 s each on one H100.", "r²SCAN relaxation of one of the parted halves, in our DFT code, 2 runs (56 to 60 atoms): 53 to 65 s each on 16 vCPUs (AMD EPYC).", "r²SCAN single point, in our DFT code, 2 runs (56 to 60 atoms): 1,483 to 2,477 s each on 16 vCPUs (Intel Xeon).", "PBEsol relaxation of a bulk crystal, in our DFT code (1 atoms): 5 s on 8 vCPUs (AMD EPYC).", "PBEsol relaxation of a bulk crystal, in our DFT code (8 atoms): 16 s on 16 vCPUs (AMD EPYC).", "PBEsol single point, in our DFT code, 2 runs (56 to 60 atoms): 185 to 245 s each on 16 vCPUs (AMD EPYC).", "RPBE relaxation of a bulk crystal, in our DFT code (1 atoms): 5 s on 8 vCPUs (AMD EPYC).", "RPBE relaxation of a bulk crystal, in our DFT code (8 atoms): 41 s on 16 vCPUs (Intel Xeon).", "RPBE single point, in our DFT code, 2 runs (56 to 60 atoms): 246 to 617 s each on 16 vCPUs (AMD EPYC, Intel Xeon).", "PBEsol single point, in our DFT code (116 atoms): 28 s on one H100.", "RPBE single point, in our DFT code (116 atoms): 45 s on one H100.", "r²SCAN transmission in our DFT code, 4 runs (216 atoms): 96 to 791 s each on one H100.", "PBEsol transmission in our DFT code, 2 runs (216 atoms): 91 to 685 s each on one H100.", "LAK transmission in our DFT code, 2 runs (216 atoms): 127 to 1,218 s each on one H100."]}